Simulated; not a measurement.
{"formula": "Hf4CuC2", "space_group": "Cmcm", "property": "Bader charges", "method": {"name": "r²SCAN, with Bader's analysis of the density", "program": "our DFT code", "known_error": "In our tests on over 100 crystals, our DFT code's and VASP's mean charges of an element differed by 0.01 e in the median, and by about 0.3 e at most, in perchlorates, where our DFT code's match a calculation with all the electrons."}, "notes": ["Sites are numbered by element in the order of the structure's list, and are given only where an element's atoms differ by 0.05 e or more.", "A Bader charge is not an oxidation state: in a salt it's usually smaller, and in an alloy it also counts how the atoms share the space.", "Our own script averages the atoms' charges, and gives any maximum of the density on a bond between two like atoms of a non-metal or metalloid to those atoms.", "Electrons between the atoms, as in an electride, count as an atom's unless the density has a maximum there.", "The values leave out spin–orbit coupling."], "values": {"mean_charges_e": {"Hf": 1.58, "Cu": -1.86, "C": -2.24}, "charges_of_unlike_sites_e": {"Hf1": 1.82, "Hf2": 1.26, "Hf3": 1.63}, "mean_basin_volumes_Å3": {"Hf": 14.2, "Cu": 21.7, "C": 14.5}}, "structure": {"cell": {"a": 3.334, "b": 11.046, "c": 11.67}, "sites": [["Hf", "4a", 0, 0, 0], ["Hf", "4c", 0, 0.4327, 0.25], ["Hf", "8f", 0, 0.2643, 0.6099], ["Cu", "4c", 0, 0.1137, 0.25], ["C", "8f", 0, 0.3639, 0.059]], "relaxed_in": "r²SCAN", "starting_structure": "a calculated one from the Alexandria database"}, "ground_state": {"method": "r²SCAN", "program": "our DFT code", "energy_above_hull_meV_per_atom": 28, "magnetic_order": "none"}, "run_times": {"this_property": ["Our DFT code, r²SCAN single point with Bader charges (14 atoms, 450 k-points): 25 s on 16 vCPUs (Intel Xeon)."]}}